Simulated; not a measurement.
{"formula": "BaAg2SnSe4", "space_group": "I222", "property": "point defect", "of": {"defect": "La on Ba's site"}, "method": {"name": "r²SCAN+rVV10 supercell at one k-point, searched from several starting structures in PBEsol, corrected for its size, and set against HSE06's band edges", "program": "VASP 6.6.1, with our DFT code for the band edges and the permittivity, and pydefect 0.10.1 for the correction"}, "notes": ["Charges from +1 to −1 were calculated, in a supercell of 48 atoms whose images lie 11.2 Å apart. There, at one mean-value k-point, away from Γ, VASP relaxed eleven defect structures with PBEsol, and then, with r²SCAN+rVV10, the best at each charge that the defect held. A relaxation stops, often at its first step in the second functional, once it is predicted to gain under 4 meV more in the first or 8 meV in the second, and that gain is counted. One that runs out of steps may have up to 50 meV left. The size correction (after Kumagai and Oba) uses a static permittivity of 10.6 to 14.5 by axis.", "Where La has a partly filled d or f shell, its levels are less sure, since r²SCAN misplaces such a shell.", "This La has its usual valence at a charge of +1, so at −1 the last electrons may be trapped on the host's atoms beside it. Only the nearest neighbours are listed, so longer bonds may be left out.", "The remaining notes are on the crystal's structure and ground state.", "r²SCAN+rVV10 puts Cu's and Ag's filled d levels too high, so such a compound's gap is typically 0.6 to 1.1 eV too narrow, and can close."], "caution": "Some of these results are doubtful; see the notes after them.", "structure": {"cell": {"a": 7.14, "b": 7.463, "c": 8.339}, "sites": [["Ag", "4i", 0, 0, 0.3208], ["Ba", "2b", 0.5, 0, 0], ["Sn", "2d", 0, 0.5, 0], ["Se", "8k", 0.205, 0.3019, 0.1738]], "relaxed_in": "r²SCAN+rVV10", "starting_structure": "a measured one from the Crystallography Open Database"}, "values": {"host_band_gap_eV": 0.87, "stable_charges": [1, -1], "further_charges_may_be_stable": true, "transition_levels": [{"charges": "+1/-1", "above_valence_band_eV": 0.58, "below_conduction_band_eV": 0.28}], "formation_energy_with_fermi_level_at_valence_band_top_eV": {"+1": 0.8, "-1": 1.97}, "formation_energy_with_fermi_level_in_mid_gap_eV": 1.23, "growth_for_these_energies": {"favours_the_defect": "most", "chemical_potentials_from_elements_at_0_K_eV": {"La": -5.46, "Ba": -4.74}, "in_equilibrium_with": ["elemental Ag", "solid Ag₂Se from the Materials Project", "solid AgSnSe₂ from the Materials Project", "solid La₃AgSnSe₇ from the Materials Project"]}}, "ground_state": {"method": "r²SCAN+rVV10", "program": "our DFT code", "energy_above_hull_meV_per_atom": 0, "magnetic_order": "none"}, "notes_on_the_results": {"notes": ["Aligned by the mean electrostatic potential, HSE06's valence-band top lies 0.30 eV below r²SCAN+rVV10's, and its conduction-band bottom 0.20 eV above r²SCAN+rVV10's, whose gap is 0.36 eV with the supercell's settings. These values leave out spin–orbit coupling, which hardly changes the ground state's gap. Unless it is said below, a deep level stays put while those edges move, so its depth changes by that edge's shift.", "The level (+1/−1) takes more than one electron at once, but there the charge 0 lies 0.02 eV higher with its electron self-trapped (and its self-interaction taken out), so near that a negative U isn't shown.", "At a charge of +1, it has 8 Se at 3.21 to 3.28 Å and 4 Ag at 3.99 to 4.09 Å, where Ba had 8 Se at 3.42 Å and 4 Ag at 4.02 Å. At a charge of −1, it has 8 Se at 3.10 to 3.36 Å and 3 Ag at 3.77 to 4.04 Å, where Ba had 8 Se at 3.42 Å and 4 Ag at 4.02 Å (of which 1 Ag is now 4.34 Å away), and one Se atom has moved 0.8 Å off its site.", "The following capture's numbers are only for information, and aren't settled, since one of its two states is never stable. At a charge of 0 the defect can capture a hole from the valence-band top, which frees 0.61 eV. The atoms then move, by 3.7 amu^½ Å in mass-weighted distance, and give 0.47 eV to phonons, so the emission peaks at 0.13 eV. Of that relaxation, 0.10 eV is the correction for the cell's size, mostly for the ions' polarisation beyond it. The motion and its forces are only those within the cell. By the forces that set off that motion, the phonons' mean energy is 19 meV, and so the Huang–Rhys factor is 25. That makes the band 0.22 eV wide at half its height in the cold, and 0.38 eV at 300 K. The two states' parabolas cross 0.01 eV up, which is the classical barrier to capture without light. Any error in HSE06's gap passes into these energies. This capture is at the level (+1/0), 0.61 eV above the valence-band top and 0.26 eV below the conduction-band bottom. That isn't among the levels above, since the state at a charge of 0 misses being stable by 0.02 eV where it comes nearest. In that state the electron traps itself. 26% of its orbital is on one Sn, with 50% in all on four Se nearby. The Sn's 4 bonds to Se, of 2.54 Å, lengthen by 0.13 Å.", "With the Fermi level at the valence-band top, the formation energy is 1.41 eV at a charge of 0. By these runs that charge is never stable."], "on_the_method": {"known_error": "Twenty donors' levels were 0.15 eV from measured ones on average, but the seven deeper than 0.1 eV were 0.4 off and the worst 1.4; formation energies were 0.5 eV off for Schottky and Frenkel pairs, nearly all in halides, and a like calculation of neutral oxygen vacancies was 0.8 eV off."}}, "run_times": {"this_property": ["Our DFT code, r²SCAN single point, 2 runs (8 atoms): 7 s (45 k-points) and 13 s (192 k-points) on 4 vCPUs (AMD EPYC).", "Our DFT code, r²SCAN single point with band energies, 2 runs (8 atoms, 108 k-points): 13 s (bands at 8 k-points) and 33 s (bands at 95 k-points) on 4 vCPUs (AMD EPYC).", "Our DFT code, HSE06 single point with band energies (8 atoms, 4×4×4 k-mesh, bands at 2 k-points): 62 s on 16 vCPUs (AMD EPYC).", "Our DFT code, HSE06 single point (8 atoms, 4×4×4 k-mesh): 48 s on 16 vCPUs (AMD EPYC).", "Our DFT code, r²SCAN single point with band energies (8 atoms, 96 k-points, bands at 4 k-points): 14 s on 4 vCPUs (AMD EPYC).", "Our DFT code, r²SCAN DFPT Γ-point phonons, permittivity and Born charges with their ground state (8 atoms, 192 k-points, 8×8×8 k-mesh for the density and further k-points of its own for the field's response): 1.9 min on 16 vCPUs (AMD EPYC).", "pydefect, finite-size charge corrections, 16 runs: 1 to 4 s each on 4 vCPUs (AMD EPYC), summing to 43 s.", "Its runs, timed or not, include those on the perfect crystal, and any on an element, but not those behind its hull of competing phases."]}}